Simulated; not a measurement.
{"material": "amorphous Si₅₉Ca₂₆B₁₅ oxynitride with 39% N", "nominal_atomic_percent": {"B": 6.27, "Ca": 10.86, "N": 22.7, "O": 35.51, "Si": 24.65}, "how_its_cells_were_made": "The learned potential PET-MAD-S 1.6 cooled 6 melts of about 98 atoms (starting temperature 3600 to 4400 K) at 100 to 120 K/ps, with its pressure corrected to DFT's, to 45% of their starting temperature, and then to 300 K in a few ps. VASP, in r²SCAN+rVV10 without spin, then relaxed each glass's atoms and volume at 0 K. Springs kept the hot anions from pairing. So fast a quench leaves more disorder than a real glass has, and the composition may really crystallise or unmix.", "caution": "Some of these results are doubtful; see the notes after them.", "cells": 6, "density": {"method": "The volume that VASP's r²SCAN+rVV10 gave after the learned potential's quench.", "known_error": "It was 4% from the measured density (root mean square) in 45 oxide glasses and dense films.", "g_per_cm3": 2.7}, "thermal_conductivity": {"method": "Calculated by the harmonic theory of Allen and Feldman, in r²SCAN+rVV10 without spin, by our plane-wave PAW DFT code. That relaxed each cell's atoms again at its volume, to 0.003 eV/Å, and found its force constants by perturbation theory, at 500 eV and Γ. They were interpolated to 4×4×4 wavevectors, with the long-ranged forces of the Born charges. A mode's diffusivity sums its couplings to the others by the heat flux, and we gave that sum's delta function a Gaussian's standard deviation of 1.5 to 1.6 meV, which is four spacings of the lower half of the modes. The modes have Bose–Einstein statistics, and the structure is frozen at every temperature. Anharmonicity, the long free paths of sound waves, any electrons' heat and a film's interfaces are left out.", "known_error": "It usually reads low, and it failed its check on films. For about 55 bulk oxide glasses at room temperature, it gave a median 0.8 of the measured value, and 0.65 to 1.1 for eight in ten. About a quarter of those were measured as diffusivities, which we multiplied by our own heat capacities. For 19 oxide and nitride films the median was 0.8 too, but that range was 0.5 to 1.6, and it predicted the changes between one laboratory's films no better than assuming none. In–Zn and In–Ga–Zn oxides read 0.45 to 0.75, and no oxide of Hf or Zr could be checked. Other temperatures are nearly unchecked, and the cold values can be much lower still, as Si₃N₄'s was at 100 K.", "numerical_tests": "In tests on three to fourteen oxide cells each, other k-points, a higher cutoff or HSE06 moved the value at 300 K by under 2%. Twice the atoms moved Al₂O₃'s by 2%, and SiO₂'s by −1 ± 8%. VASP's force constants, with our own sum, agreed within 3% in two cells.", "at_300_k_w_per_m_k": 0.877, "its_standard_error_over_the_cells": 0.03, "by_cell_at_300_k_w_per_m_k": {"1": 0.891, "2": 0.742, "3": 0.825, "4": 0.914, "5": 0.896, "6": 0.992}, "thermal_diffusivity_at_300_k_mm2_per_s": 0.444, "by_temperature_w_per_m_k": {"100 K": 0.428, "150 K": 0.603, "200 K": 0.725, "250 K": 0.812, "300 K": 0.877, "400 K": 0.963, "500 K": 1.02, "600 K": 1.05}}, "minimum_thermal_conductivity": {"method": "Cahill and Pohl's formula, for comparison, with the speeds of sound from Voigt's averages of VASP's r²SCAN+rVV10 elastic constants. For those a learned potential proposed how the ions follow a strain.", "known_error": "For about 75 oxides and nitrides, the value at 300 K was a median 1.0 times the measured one, and 0.7 to 1.6 for eight in ten. Such cells' Young's moduli average about a fifth under the measured ones, so the speeds are probably a tenth low.", "longitudinal_and_transverse_speeds_km_per_s": [6.85, 3.81], "at_300_k_w_per_m_k": 1.2, "at_high_temperature_w_per_m_k": 1.5}, "thermodynamics": {"method": "Our harmonic sums over the same r²SCAN+rVV10 modes of our DFT code, at constant volume.", "known_error": "They weren't checked against measurements. They leave out anharmonicity, expansion, the glass transition and the configurational entropy.", "heat_capacity_j_per_g_k": {"100 K": 0.258, "150 K": 0.409, "200 K": 0.536, "250 K": 0.642, "300 K": 0.73, "400 K": 0.862, "500 K": 0.951, "600 K": 1.01}, "vibrational_entropy_at_300_k_j_per_k_and_mole_of_atoms": 14.2, "zero_point_energy_mev_per_atom": 101.0}, "vibrations": {"method": "Our sums over the same harmonic r²SCAN+rVV10 modes and Allen–Feldman diffusivities of our DFT code, with the cells pooled. A participation ratio is 1 where all atoms share a mode's energy equally.", "known_error": "They weren't checked against measurements. In four cells of various glasses, VASP's wavenumbers agreed within about 5 cm⁻¹ (root mean square). So small a cell describes the lowest band poorly, and overstates a localised mode's participation ratio.", "columns": ["per cent of the modes", "their mean diffusivity in mm²/s", "per cent of the conductivity at 300 K", "their mean participation ratio at Γ", "per cent of the infrared intensity at Γ, by the Born charges of every cell"], "by_wavenumber_per_cm": {"0 to 100": [4.8, 0.881, 15.3, 0.25, 0.5], "100 to 200": [13.2, 0.622, 29.0, 0.33, 2.4], "200 to 300": [13.3, 0.495, 21.7, 0.41, 3.5], "300 to 400": [12.2, 0.397, 14.3, 0.45, 4.7], "400 to 500": [11.0, 0.342, 9.6, 0.42, 6.8], "500 to 600": [7.2, 0.244, 3.8, 0.33, 4.5], "600 to 700": [6.3, 0.169, 1.8, 0.25, 4.3], "700 to 800": [6.2, 0.163, 1.4, 0.25, 7.2], "800 to 900": [6.4, 0.146, 1.0, 0.19, 14.8], "900 to 1000": [6.8, 0.182, 1.0, 0.18, 18.7], "1000 to 1100": [5.9, 0.202, 0.7, 0.15, 13.5], "1100 to 1200": [3.3, 0.152, 0.2, 0.09, 6.5], "1200 to 1300": [1.4, 0.066, 0.0, 0.05, 3.4], "1300 to 1400": [0.8, 0.072, 0.0, 0.03, 3.3], "1400 to 1500": [0.6, 0.066, 0.0, 0.03, 2.3], "1500 to 1600": [0.1, 0.022, 0.0, 0.02, 0.3], "1700 to 1800": [0.1, 0.033, 0.0, 0.02, 0.6], "1800 to 1900": [0.3, 0.038, 0.0, 0.02, 2.3], "1900 to 2000": [0.1, 0.023, 0.0, 0.02, 0.4]}}, "dielectric_response": {"method": "Perturbation theory in r²SCAN+rVV10 by our DFT code, on a shifted 2×2×2 mesh, with the ions' part from the harmonic modes at Γ. One soft mode can dominate that part in a cell, so these are medians over every cell.", "known_error": "These weren't themselves checked against measurements. In 356 oxide cells both constants were a median 2% above those of a method in VASP, whose static constant erred by about 25% against measured oxides. That one was 1.6 to 1.8 times too high for five of nine films with much La or Zr, and only 0.4 to 0.6 of the four highest measured constants, those of Nb₂O₅, SrTa₂O₆, LaLuO₃ and a bismuth borate.", "electronic_dielectric_constant": 3.02, "static_dielectric_constant": 8.19, "mean_born_charges_e": {"B": 1.92, "Ca": 2.4, "N": -2.16, "O": -1.87, "Si": 3.14}}, "notes_on_the_results": {"caution": ["In these cells, as last relaxed in r²SCAN+rVV10 by our DFT code, boron has only two neighbours within 2 Å at 9 of 37 sites. The learned potential's fast quench often leaves such atoms, which a real glass needn't have. In r²SCAN+rVV10, cells with them typically have a harmonic mode at 1,800 to 2,100 cm⁻¹, which cells without them lack."]}, "run_times": ["r²SCAN+rVV10 relaxation, perturbation theory with a field and Allen–Feldman sums in our DFT code, 6 runs (96 to 100 atoms): 365 to 437 s each on 16 vCPUs (AMD EPYC)."]}